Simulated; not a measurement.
{"formula": "NaLiPuO3", "space_group": "P2_1/m", "property": "relaxed structure and formation energy", "method": {"name": "r²SCAN", "program": "dft", "known_error": "On compounds of Pa to Cm in our tests, with or without rVV10, it missed over 50 measured formation enthalpies by 0.07 to 0.08 eV per atom and 147 volumes by 2.2% on average."}, "notes": ["A learned potential took the relaxation's first steps, and DFT finished it. No distortion of lower symmetry was looked for, except any that an order of spins or orbitals brings, so the crystal may be unstable against one.", "The values with spin–orbit coupling rest on a further run, with no atom moved and the spins started along c. All the others leave it out. With Pa to Cm we haven't tested the coupling's effect on the formation energy against measurement, and it can differ much between functionals and between programs.", "The hull is built from a list of measured and predicted phases of these elements, in the same method. Most of those were relaxed by a learned potential and then loosely by DFT, which in a few left the potential's cell as it was.", "In our tests the cohesive energies of Th to Cm missed by up to 1 eV per atom.", "The density takes Pu's mass number as 244.", "A label such as O1 counts that element's sites, in the structure's order.", "The formation energy is relative to bcc Na, bcc Li, distorted δ-Pu (not its usual form, antiferromagnetic in r²SCAN, unlike the real metal) and O₂ molecules.", "Our list of phases has no other structure of this formula, so none was compared.", "A partly filled 5f shell has several states in r²SCAN, and a calculation can end in one that is up to 0.1 eV per atom above the lowest, with another gap and another ranking of the magnetic orders.", "The moments on plutonium are the spins alone, without the orbital moment, which opposes the spin and is usually as large or larger. The real moments on plutonium, and their order, may be quite different, or they may vanish.", "Plutonium has no stable isotope, so this crystal is radioactive.", "r²SCAN can choose the wrong magnetic order, or give one to a crystal that really has none."], "caution": "Some of these results are doubtful; see the notes after them.", "structure": {"cell": {"a": 5.716, "b": 3.522, "c": 7.94, "beta": 96.03}, "sites": [["Na", "2e", 0.1035, 0.25, 0.1852], ["Li", "2e", 0.8191, 0.25, 0.4759], ["Pu", "2e", 0.3917, 0.25, 0.8116], ["O", "2e", 0.069, 0.25, 0.6594], ["O", "2e", 0.494, 0.25, 0.3209], ["O", "2e", 0.7166, 0.25, 0.013]], "relaxed_in": "r²SCAN", "before_relaxation": {"source": "a calculated one from the Alexandria database", "space_group": "P2_1/m", "cell": {"a": 5.874, "b": 3.498, "c": 8.215, "beta": 99.02}, "sites": [["Na", "2e", 0.1167, 0.25, 0.1906], ["Li", "2e", 0.8313, 0.25, 0.4621], ["Pu", "2e", 0.3821, 0.25, 0.8202], ["O", "2e", 0.0608, 0.25, 0.6623], ["O", "2e", 0.5152, 0.25, 0.3101], ["O", "2e", 0.7143, 0.25, 0.012]]}}, "values": {"formation_energy_eV_per_atom": -2.608, "energy_above_hull_meV_per_atom": 82, "cohesive_energy_eV_per_atom": 5.01, "band_gap_eV": 0.79, "gap_is_direct": false, "least_direct_gap_eV": 0.98, "density_g_per_cm3": 6.73, "volume_Å3_per_atom": 13.25, "magnetic_order": "ferromagnetic", "kind_of_order_is_decided_in_this_method": false, "net_moment_μB_per_formula_unit": 4.0, "formation_energy_with_spin_orbit_eV_per_atom": -2.63, "band_gap_with_spin_orbit_eV": 0.7, "dimensions_of_bonding": 3, "is_polar": false, "nearest_neighbours_Å": {"Li–O": 1.93, "Pu–O": 2.1, "Na–O": 2.37}, "neighbours": {"Na": "6 O at 2.37 to 2.64 Å [NaO₆ octahedron, uneven bonds, angles 82 to 101°]", "Li": "4 O (1 at 1.93, 1 at 2.12 and 2 at 2.19 Å) [LiO₄, with angles of 90, 98, 107 and 167°]", "Pu": "6 O at 2.10 to 2.37 Å [PuO₆ octahedron, uneven bonds, angles 78 to 107°]", "O1": "3 Li (1 at 1.93 and 2 at 2.19 Å), 1 Pu at 2.10 Å and 2 Na at 2.42 Å", "O2": "1 Li at 2.12 Å, 2 Pu at 2.19 Å and 1 Na at 2.37 Å", "O3": "3 Pu (1 at 2.32 and 2 at 2.37 Å) and 3 Na (1 at 2.48 and 2 at 2.64 Å)"}, "shortest_distances_of_other_pairs_Å": {"Li–Li": 2.71, "Na–Li": 2.96, "Li–Pu": 3.03, "Na–Pu": 3.34, "Na–Na": 3.52, "Pu–Pu": 3.52}, "lowest_mixture_of_other_formulas": [{"formula": "Na2PuO3", "space_group": "C2/c", "share_of_atoms": 0.5, "formation_energy_eV_per_atom": -2.598, "structure_is_by_analogy": true}, {"formula": "Li2O", "space_group": "Fm-3m", "share_of_atoms": 0.25, "formation_energy_eV_per_atom": -1.982, "structure_is_from": "the Materials Project"}, {"formula": "PuO2", "space_group": "Fm-3m", "share_of_atoms": 0.25, "formation_energy_eV_per_atom": -3.581, "structure_is_from": "the Materials Project"}], "energy_above_that_mixture_meV_per_atom": 82}, "notes_on_the_results": {"notes": ["Through its 6 O, Na shares edges with 4 Na, 1 Li and 5 Pu, and corners with 5 Li and 3 Pu. Through its 4 O, Li shares edges with 1 Na, 2 Li and 2 Pu, and corners with 5 Na, 2 Li (Li–O–Li 107°) and 1 Pu. Through its 6 O, Pu shares edges with 5 Na, 2 Li and 4 Pu, and corners with 3 Na and 1 Li.", "The magnetic order is undecided, since the lowest states are too close to rank with confidence.", "The band gap is indirect, from a point near k = (0.34, 0, 0.34) to a point near k = (0.01, 0.27, 0.01). Both edges of the gap belong to the majority spin. The least direct gap within one spin lies at the zone-boundary point k = (0, 0, 0.5). r²SCAN puts the filled 5f levels of plutonium too high and the empty ones too low, so the real gap may be much wider than r²SCAN's, as it was by 1.5 to 2 eV in our tests of three dioxides. Here k is in the reciprocal axes of the conventional cell."]}, "run_times": {"relaxation_and_ground_state": ["The learned potential PET-OMat, first guess at the structure, which DFT may not use (12 atoms): 9 s on 4 vCPUs (AMD EPYC).", "r²SCAN single point, 6 runs (12 atoms, spin-polarised): from 12 s to 19 s (both of those: 80 k-points, light settings) on 4 vCPUs (AMD EPYC), summing to 97 s.", "r²SCAN single point, 14 runs (spin-polarised): from 8 s (24 atoms, 48 k-points, light settings) to 5.3 min (48 atoms, 72 k-points) on 16 vCPUs, summing to 9.9 min.", "r²SCAN relaxation, 3 runs (spin-polarised): from 30 s (12 atoms, 120 k-points, 2 steps) to 9.3 min (48 atoms, 16 k-points, 7 steps) on 16 vCPUs, summing to 11 min.", "r²SCAN single point with band energies, 2 runs (12 atoms, 288 k-points, spin-polarised): 20 s (bands at 72 k-points) and 24 s (bands at 237 k-points) on 16 vCPUs (AMD EPYC).", "r²SCAN single point with band energies (12 atoms, 80 k-points, bands at 21 k-points, spin-polarised): 19 s on 4 vCPUs (AMD EPYC).", "r²SCAN+SOC single point with band energies (12 atoms, 80 k-points, bands at 21 k-points): 42 s on 16 vCPUs (AMD EPYC).", "Together these used 6.1 vCPU-hours."]}}